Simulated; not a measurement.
{"material": "amorphous SiO₂/largely crystalline HfO₂ with an oxide layer of Sm", "family": "dipole layers between amorphous silica and largely crystalline hafnia", "design": {"dopant": "Sm", "codopant": null, "share": 50}, "added_cations_1e14_per_cm2": {"Sm": 7.26}, "method": "Learned potentials made this structure. NEP89 quenched the two films, and PET-MAD relaxed them, and then, with every mass set to 25 u, melted the middle of the stack at 5000 K, held it at 3200 K for 4.5 ps, cooled it to 1400 K in 9 ps and then to 100 K, and relaxed it. r²SCAN in our DFT code at 500 eV (PAW, Γ point, dipole correction) then relaxed it for up to 12 steps, towards 0.12 eV/Å. Atoms tagged 0 stayed where the potentials put them, and those tagged 2 moved as one body. The undoped stacks' and crystalline oxides' values were calculated beforehand in our DFT code, with the same PAW files. A threshold shift is the vacuum step of a blank, which is the same stack with a layer of HfO₂, less this stack's. The learned potential is poor for open 4f shells, so it melted Y in place of Sm, and only the DFT relaxation tells the two apart. There Sm is trivalent, with its 4f electrons held in the core, so their levels are left out of the gap.", "check_against_measurements": "This method missed its check: for six elements, differences between mean shifts were 0.32 V off, where 0.25 was allowed and predicting no change gives 0.44. That supports a large change's direction, and not its size. The other quantities are unchecked. No measured shift was compared for Sm.", "limits": "There is no silicon channel, gate metal or fixed charge, and the layer was put at the interface by hand. The potentials have no explicit long-range electrostatics. PET-MAD's energies favour large dipoles more than r²SCAN's do, so it probably exaggerates differences between layers. The slab's free faces can set its gap. The melt's height is fixed by an assumed volume for each oxide, which the added thickness mostly repeats.", "note": "This is one small glass. Its step scatters from glass to glass by 0.6 to 1.2 V, depending on the layer, so only the mean of many is a prediction. A state's shares are as our DFT code divides it among the atoms, and another division would give other shares.", "caution": "Some of these results are doubtful; see the notes after them.", "zero_of_the_shifts": "The blank only adds HfO₂ to HfO₂, which should shift nothing, yet its vacuum step lies 0.26 ± 0.05 V from that of the stack with no layer, for an unknown cause. So the zero of these shifts is unsure by about that much, and those from the blank were mostly more negative than the measured ones.", "threshold_shift_of_all_cells_V": {"mean": -0.612, "standard_error": 0.08, "cells": 127, "mean_from_the_stack_with_no_layer": -0.344}, "r2SCAN": {"vacuum_step_hafnia_less_silica_eV": -0.425, "slab_gap_eV": 4.097, "highest_filled_state_shares": {"O": 0.92, "Si": 0.0, "Hf": 0.01, "Sm": 0.07}, "lowest_empty_state_shares": {"O": 0.5, "Si": 0.02, "Hf": 0.43, "Sm": 0.05}, "threshold_shift_V": -0.63, "largest_force_left_eV_per_angstrom": 0.157, "dopants": {"Sm": {"effective_coordination_number": 5.05, "oxygen_bond_angstrom": 2.318, "share_of_its_oxygens_on_Si": 0.23, "share_of_its_oxygens_on_Hf": 0.71}}, "Si_O_Si_bridges": 44, "oxygens_on_one_Si": 8, "O_O_bonds": 0}, "structure_from_the_learned_potentials": {"cell_angstrom": [10.5, 10.5, 29.0], "elements": "O Si O O O Si Si Si Si O O Si O O Si O O Si O O O Si O O O O O Si Si Si O O O O O Si O Si O Si O O O Si Si O O O Si Si O O Si O Si O O O O O O Si O O Si O O O O O O Si Hf O O Hf O Hf O Hf O O Hf O Hf O O O O O Hf Hf Hf O O Hf O O O Hf O Hf O Hf O O O O Hf Hf Hf Hf O Hf O O O Hf O O O O O Hf O Hf O O O O Hf O O O O Hf O O O O O Hf O O Sm O O O Sm O O Sm O Sm O O Sm O Sm Sm Sm O O O", "tags": "00010110100001111010110111100011010001011100000110011110100001100101011122221121112222111111222122112222111122111222211221212211111221112122221111111111111111111111", "positions_angstrom": [[9.705, 2.914, 5.095], [5.353, 4.503, 6.506], [2.316, 9.972, 5.619], [5.96, 4.008, 10.451], [0.91, 6.389, 7.435], [8.055, 5.677, 12.101], [6.857, 1.001, 12.325], [0.956, 6.766, 5.836], [2.188, 7.331, 11.303], [6.154, 0.969, 7.701], [7.594, 1.298, 5.533], [10.492, 2.656, 8.245], [0.578, 3.699, 7.149], [7.839, 8.87, 9.709], [4.93, 2.801, 10.78], [1.501, 7.232, 9.843], [2.132, 10.074, 9.968], [9.18, 1.547, 5.871], [4.897, 9.983, 9.904], [6.654, 5.392, 6.126], [0.988, 4.206, 11.595], [3.514, 9.808, 10.752], [1.204, 1.643, 8.623], [0.645, 2.596, 14.906], [9.023, 9.453, 12.086], [5.674, 2.096, 12.002], [8.768, 4.222, 11.814], [7.882, 5.614, 7.132], [3.874, 9.891, 6.156], [2.011, 6.292, 8.621], [1.272, 7.669, 12.52], [6.199, 6.484, 9.537], [5.508, 2.968, 5.988], [2.98, 5.896, 11.569], [10.183, 0.298, 5.522], [0.75, 9.684, 6.085], [4.953, 0.424, 5.453], [7.632, 7.304, 9.439], [9.308, 1.839, 7.47], [2.403, 4.514, 10.898], [9.978, 10.466, 9.832], [3.48, 3.375, 11.338], [0.666, 5.363, 5.013], [6.073, 1.426, 6.135], [3.725, 6.947, 6.318], [9.153, 5.271, 6.287], [5.13, 4.514, 8.127], [2.26, 4.82, 9.306], [10.069, 3.362, 11.317], [10.303, 4.247, 5.828], [4.221, 5.457, 5.861], [9.98, 3.229, 9.681], [0.894, 0.088, 9.056], [5.956, 10.265, 12.895], [6.276, 4.89, 9.169], [3.804, 10.355, 7.72], [10.27, 2.036, 12.202], [2.442, 7.147, 5.382], [4.506, 8.368, 6.081], [0.769, 9.697, 7.718], [0.193, 8.203, 5.619], [8.642, 9.985, 10.635], [7.572, 0.701, 10.876], [7.91, 7.113, 7.782], [4.909, 0.551, 8.67], [3.542, 8.25, 11.25], [7.689, 4.542, 8.353], [4.546, 1.934, 9.469], [3.37, 6.848, 7.915], [3.475, 0.236, 12.066], [8.381, 6.549, 10.719], [4.399, 10.447, 13.406], [0.937, 6.548, 23.549], [0.928, 2.546, 21.981], [0.936, 5.072, 22.165], [4.434, 1.294, 23.561], [2.773, 9.046, 20.361], [0.921, 5.069, 19.683], [2.686, 5.398, 23.981], [1.049, 1.941, 19.996], [2.287, 6.591, 19.801], [7.861, 6.547, 17.839], [6.184, 3.958, 22.455], [6.186, 0.146, 23.987], [0.933, 1.291, 23.56], [7.932, 10.325, 22.166], [8.918, 1.702, 15.825], [10.223, 7.484, 15.595], [2.818, 1.04, 19.367], [9.148, 4.902, 16.052], [8.114, 2.329, 19.852], [4.797, 0.129, 19.424], [7.935, 6.547, 23.551], [4.431, 7.795, 21.973], [0.934, 10.326, 22.159], [9.823, 1.235, 14.05], [2.683, 2.588, 23.935], [7.93, 2.548, 21.975], [4.094, 1.196, 14.376], [9.826, 6.446, 17.264], [6.187, 7.837, 23.929], [7.934, 1.296, 23.559], [4.436, 10.322, 22.172], [2.684, 3.956, 22.459], [9.912, 3.799, 20.315], [4.466, 8.878, 18.405], [0.906, 2.25, 17.958], [6.597, 3.849, 20.071], [6.184, 9.209, 22.457], [9.684, 9.212, 22.445], [1.336, 8.769, 16.03], [2.798, 1.561, 17.31], [2.245, 3.692, 20.243], [4.435, 6.542, 23.556], [2.678, 7.84, 23.926], [9.677, 2.592, 23.937], [7.93, 7.797, 21.966], [0.945, 8.231, 19.814], [9.75, 1.185, 19.98], [9.686, 5.403, 23.979], [4.434, 5.071, 22.166], [6.514, 5.654, 12.711], [9.685, 7.843, 23.916], [4.281, 7.425, 19.814], [4.431, 2.544, 21.976], [2.683, 9.208, 22.451], [4.718, 1.062, 17.601], [2.779, 7.447, 16.043], [6.694, 1.038, 19.207], [6.193, 6.651, 19.999], [10.018, 3.158, 16.682], [9.686, 0.148, 23.977], [6.185, 5.396, 23.979], [10.055, 6.634, 19.443], [0.592, 8.397, 17.832], [6.391, 5.171, 18.595], [2.68, 0.146, 23.98], [6.051, 4.446, 16.665], [7.934, 5.075, 22.164], [0.937, 7.797, 21.962], [6.182, 2.589, 23.93], [9.683, 3.96, 22.46], [6.006, 9.22, 20.372], [9.721, 9.062, 20.375], [7.225, 5.525, 15.118], [3.688, 4.95, 14.144], [0.631, 4.93, 17.694], [8.4, 2.987, 17.99], [9.938, 8.125, 13.436], [6.652, 9.88, 16.448], [8.757, 6.308, 13.419], [4.801, 8.903, 16.179], [4.097, 8.979, 14.028], [6.876, 1.369, 16.884], [7.875, 1.456, 13.46], [0.203, 9.968, 14.542], [7.853, 8.033, 19.736], [5.506, 6.862, 15.283], [3.862, 5.39, 16.323], [2.795, 2.958, 14.136], [4.585, 6.72, 13.268], [2.472, 10.355, 16.423], [4.49, 5.884, 18.391], [3.094, 3.244, 16.269]]}, "structure_after_r2SCAN": {"cell_angstrom": [10.5, 10.5, 29.0], "elements": "O Si O O O Si Si Si Si O O Si O O Si O O Si O O O Si O O O O O Si Si Si O O O O O Si O Si O Si O O O Si Si O O O Si Si O O Si O Si O O O O O O Si O O Si O O O O O O Si Hf O O Hf O Hf O Hf O O Hf O Hf O O O O O Hf Hf Hf O O Hf O O O Hf O Hf O Hf O O O O Hf Hf Hf Hf O Hf O O O Hf O O O O O Hf O Hf O O O O Hf O O O O Hf O O O O O Hf O O Sm O O O Sm O O Sm O Sm O O Sm O Sm Sm Sm O O O", "tags": "00010110100001111010110111100011010001011100000110011110100001100101011122221121112222111111222122112222111122111222211221212211111221112122221111111111111111111111", "positions_angstrom": [[9.705, 2.914, 5.095], [5.353, 4.503, 6.506], [2.316, 9.972, 5.619], [5.962, 3.967, 10.42], [0.91, 6.389, 7.435], [8.119, 5.484, 12.008], [6.971, 1.057, 12.218], [0.956, 6.766, 5.836], [2.213, 7.3, 11.299], [6.154, 0.969, 7.701], [7.594, 1.298, 5.533], [10.492, 2.656, 8.245], [0.578, 3.699, 7.149], [7.93, 8.83, 9.85], [4.928, 2.782, 10.746], [1.483, 7.205, 9.851], [2.178, 10.156, 10.011], [9.18, 1.547, 5.871], [4.928, 9.993, 9.901], [6.654, 5.392, 6.126], [0.95, 4.182, 11.526], [3.556, 9.779, 10.763], [1.204, 1.643, 8.623], [0.987, 2.109, 14.59], [9.174, 9.766, 12.152], [5.649, 2.045, 11.978], [8.725, 4.01, 11.681], [7.882, 5.614, 7.132], [3.874, 9.891, 6.156], [2.011, 6.292, 8.621], [1.31, 7.679, 12.514], [6.256, 6.474, 9.574], [5.508, 2.968, 5.988], [2.949, 5.838, 11.575], [10.183, 0.298, 5.522], [0.75, 9.684, 6.085], [4.953, 0.424, 5.453], [7.701, 7.278, 9.469], [9.308, 1.839, 7.47], [2.377, 4.476, 10.874], [10.025, 10.44, 9.784], [3.462, 3.323, 11.279], [0.666, 5.363, 5.013], [6.073, 1.426, 6.135], [3.725, 6.947, 6.318], [9.153, 5.271, 6.287], [5.13, 4.514, 8.127], [2.274, 4.811, 9.281], [10.096, 3.274, 11.234], [10.303, 4.247, 5.828], [4.221, 5.457, 5.861], [9.966, 3.273, 9.61], [0.944, 0.091, 9.051], [6.245, 10.14, 12.569], [6.283, 4.888, 9.168], [3.804, 10.355, 7.72], [10.367, 1.896, 11.977], [2.442, 7.147, 5.382], [4.506, 8.368, 6.081], [0.769, 9.697, 7.718], [0.193, 8.203, 5.619], [8.712, 10.07, 10.633], [7.67, 0.824, 10.743], [7.91, 7.113, 7.782], [4.909, 0.551, 8.67], [3.548, 8.204, 11.129], [7.689, 4.542, 8.353], [4.525, 1.931, 9.438], [3.37, 6.848, 7.915], [3.636, 0.108, 12.168], [8.5, 6.47, 10.691], [4.795, 10.138, 13.294], [1.561, 6.024, 23.258], [1.552, 2.021, 21.69], [1.56, 4.547, 21.874], [5.059, 0.77, 23.271], [3.434, 8.548, 20.06], [1.555, 4.542, 19.386], [3.31, 4.873, 23.69], [1.498, 1.442, 19.728], [2.892, 6.072, 19.555], [8.38, 5.928, 17.472], [6.808, 3.433, 22.164], [6.811, -0.379, 23.697], [1.557, 0.766, 23.27], [8.557, 9.8, 21.876], [9.299, 1.296, 15.571], [10.416, 7.162, 15.415], [3.264, 0.503, 19.136], [9.789, 4.401, 15.804], [8.58, 1.743, 19.573], [5.244, -0.498, 19.234], [8.559, 6.022, 23.261], [5.055, 7.27, 21.683], [1.559, 9.802, 21.869], [9.995, 0.886, 13.739], [3.307, 2.063, 23.645], [8.554, 2.023, 21.685], [4.712, 0.723, 14.471], [10.423, 5.933, 16.98], [6.811, 7.313, 23.638], [8.558, 0.771, 23.269], [5.06, 9.798, 21.882], [3.309, 3.431, 22.169], [10.564, 3.252, 20.006], [5.078, 8.21, 18.168], [1.364, 1.725, 17.687], [7.131, 3.288, 19.905], [6.808, 8.684, 22.166], [10.308, 8.687, 22.155], [1.665, 8.309, 15.581], [3.241, 0.963, 17.096], [2.855, 3.176, 19.931], [5.059, 6.017, 23.266], [3.302, 7.316, 23.636], [10.301, 2.067, 23.647], [8.554, 7.272, 21.676], [1.59, 7.705, 19.486], [10.228, 0.634, 19.718], [10.31, 4.878, 23.688], [5.058, 4.546, 21.875], [6.602, 5.524, 12.549], [10.309, 7.318, 23.626], [4.916, 6.813, 19.596], [5.055, 2.019, 21.685], [3.307, 8.684, 22.161], [5.122, 0.267, 17.346], [2.991, 6.9, 15.315], [7.086, 0.56, 18.952], [6.832, 6.072, 19.741], [10.518, 2.629, 16.395], [10.31, -0.377, 23.686], [6.809, 4.871, 23.689], [10.639, 6.105, 19.113], [1.287, 7.773, 17.49], [6.932, 4.543, 18.396], [3.304, -0.379, 23.689], [6.567, 3.713, 16.516], [8.558, 4.55, 21.873], [1.561, 7.272, 21.672], [6.806, 2.064, 23.64], [10.307, 3.435, 22.17], [6.586, 8.682, 20.093], [10.398, 8.538, 20.078], [7.613, 5.168, 15.164], [3.947, 4.4, 14.07], [1.442, 4.542, 17.348], [8.886, 2.54, 17.775], [9.816, 7.976, 13.334], [7.212, 9.563, 15.848], [8.919, 5.968, 13.32], [5.271, 8.678, 15.974], [4.524, 8.638, 13.762], [7.182, 1.134, 16.487], [7.952, 1.523, 13.381], [0.431, 9.678, 14.368], [8.474, 7.536, 19.381], [5.75, 6.402, 15.353], [3.932, 4.905, 16.289], [3.2, 2.38, 13.889], [4.644, 6.364, 13.339], [2.83, 9.819, 16.129], [5.044, 5.211, 18.266], [3.508, 2.642, 16.112]]}, "notes_on_the_results": {"known_limit": "Where our DFT code holds a lanthanide's 4f shell in the core, it uses pslibrary's PAW files with an added f projector. That projector was set by agreement with VASP, so a repeat in VASP isn't wholly independent. "}, "run_times": ["melt and quench of 2 cells with the learned potential PET-MAD, 64 runs (164 atoms): 2,172 to 5,386 s each on 4 vCPUs (AMD EPYC, Intel Xeon).", "r²SCAN relaxation in our DFT code, 128 runs (164 atoms): 154 to 1,190 s each on 16 vCPUs (AMD EPYC, Intel Xeon).", "HSE06 single point in our DFT code, 4 runs (164 atoms): 457 to 624 s each on 16 vCPUs (AMD EPYC)."]}